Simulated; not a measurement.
{"formula": "Sc5ZnIn4", "space_group": "P4/mmm", "property": "a calculation that gave no result", "of": {"calculation": "magnetocrystalline anisotropy", "settings": {"functional": "r2SCAN", "self-consistent": false}}, "method": {"name": "magnetocrystalline anisotropy, for the crystal as relaxed in r²SCAN", "program": "dft"}, "notes": ["The remaining notes are on the crystal's structure and ground state.", "r²SCAN can give a metal moments that are too large, or that the real one lacks, and can choose the wrong order."], "caution": "The crystal's structure or ground state is in some doubt; see the notes after the results.", "structure": {"cell": {"a": 3.306, "c": 19.715}, "sites": [["Sc", "1a", 0, 0, 0], ["Sc", "2g", 0, 0, 0.2099], ["Sc", "2g", 0, 0, 0.416], ["Zn", "1d", 0.5, 0.5, 0.5], ["In", "2h", 0.5, 0.5, 0.1051], ["In", "2h", 0.5, 0.5, 0.314]], "relaxed_in": "r²SCAN", "starting_structure": "a calculated one from the Alexandria database"}, "ground_state": {"method": "r²SCAN", "program": "dft", "energy_above_hull_meV_per_atom": 11, "magnetic_order": "antiferromagnetic", "kind_of_order_is_decided_in_this_method": false}, "notes_on_the_results": {"notes": ["The anisotropy is not settled, since the spins' response to spin–orbit coupling could not be solved.", "The remaining notes are on the crystal's structure and ground state.", "The magnetic order is undecided, since the lowest states are too close to rank with confidence."]}, "run_times": {"this_calculation": ["r²SCAN single point with force-theorem magnetic anisotropy, stopped by an error (20 atoms, 121 k-points, spin-polarised): 86 s on 16 vCPUs (AMD EPYC)."]}}